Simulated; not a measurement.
{"material": "amorphous Fe₅₆B₂₇Ge₁₁C₆", "nominal_atomic_percent": {"B": 27.0, "C": 6.0, "Fe": 56.0, "Ge": 11.0}, "how_its_cells_were_made": "The learned potential PET-OMat-S 1.0 cooled 4 melts of about 100 atoms (starting temperature 2300 to 2500 K) at 64 to 69 K/ps, with its pressure corrected to DFT's, to 45% of their starting temperature, and then to 300 K in a few ps. VASP, in r²SCAN at one k-point, with collinear spin from a ferromagnetic start, then relaxed each glass's atoms and volume at 0 K. So fast a quench leaves more disorder than a real glass has, and the composition may really crystallise or unmix.", "cell": "Number 3 of 4. One cell's values scatter about the glass's.", "atoms_in_the_cell": {"B": 26, "C": 6, "Fe": 55, "Ge": 11}, "structure": {"method": "A learned potential's quench, relaxed in r²SCAN by VASP.", "cubic_cell_side_angstrom": 9.965, "positions_angstrom": {"B": [[0.77, 8.04, 3.3], [5.42, 0.32, 6.18], [9.17, 9.69, 6.89], [8.42, 6.3, 1.5], [8.31, 8.85, 9.72], [1.87, 8.36, 7.17], [6.61, 1.58, 6.47], [4.92, 7.45, 3.22], [9.39, 5.39, 3.06], [4.58, 7.6, 8.84], [2.74, 1.52, 6.31], [5.27, 5.68, 0.56], [5.56, 5.71, 3.47], [8.98, 7.37, 8.82], [2.82, 8.62, 5.5], [4.81, 1.73, 2.76], [6.28, 0.78, 2.18], [7.96, 8.55, 7.97], [5.8, 4.8, 1.97], [0.04, 1.04, 7.66], [2.23, 4.36, 8.67], [1.57, 9.17, 4.33], [8.0, 8.28, 1.42], [3.49, 9.59, 0.85], [9.01, 6.03, 9.89], [4.41, 9.39, 9.27]], "C": [[3.98, 4.16, 5.32], [7.59, 4.8, 6.36], [7.87, 0.31, 4.43], [3.51, 1.76, 7.63], [8.42, 7.49, 5.18], [5.49, 7.15, 6.14]], "Fe": [[6.65, 7.07, 4.47], [8.47, 1.72, 3.31], [6.45, 6.89, 1.91], [6.59, 2.8, 2.1], [3.59, 9.7, 7.15], [3.85, 6.19, 4.73], [5.37, 1.08, 8.19], [2.6, 8.26, 9.13], [9.57, 7.66, 6.78], [4.71, 2.52, 6.1], [6.25, 9.2, 0.45], [9.45, 9.14, 4.69], [7.36, 9.18, 5.93], [4.9, 8.65, 5.04], [1.22, 0.08, 6.2], [7.5, 4.88, 3.15], [1.29, 6.04, 3.22], [2.81, 0.89, 9.22], [2.81, 1.24, 2.15], [3.7, 7.18, 6.96], [4.36, 3.5, 1.17], [1.59, 2.58, 7.68], [4.93, 3.69, 3.71], [9.89, 7.7, 0.81], [6.88, 3.33, 7.42], [0.3, 4.31, 9.59], [0.08, 3.66, 3.72], [7.28, 3.3, 4.95], [8.86, 7.25, 3.22], [8.86, 5.6, 5.16], [4.9, 1.22, 0.67], [0.14, 1.58, 9.69], [5.72, 5.08, 5.77], [7.34, 4.84, 0.42], [0.26, 9.15, 8.6], [5.76, 8.66, 7.64], [2.91, 8.04, 3.29], [4.4, 7.73, 0.93], [6.1, 1.15, 4.38], [1.45, 7.07, 5.4], [7.84, 0.7, 8.35], [3.92, 5.77, 2.22], [7.24, 6.76, 6.85], [3.05, 4.79, 6.8], [4.02, 3.29, 8.66], [8.0, 0.83, 0.91], [2.44, 3.0, 4.93], [8.61, 1.45, 5.88], [3.61, 5.8, 9.33], [9.59, 9.63, 2.32], [4.67, 9.55, 2.63], [7.08, 9.11, 3.12], [3.44, 0.62, 4.54], [8.78, 5.36, 7.97], [6.84, 7.01, 9.34]], "Ge": [[2.43, 3.96, 2.74], [9.12, 2.95, 7.91], [9.04, 3.19, 1.47], [1.41, 6.29, 7.98], [1.34, 9.68, 0.77], [0.79, 4.41, 5.94], [2.11, 2.94, 0.36], [5.6, 5.17, 8.26], [6.59, 2.59, 9.64], [2.07, 6.69, 1.0], [0.88, 1.32, 3.93]]}}, "density": {"method": "The volume that VASP's r²SCAN gave after the learned potential's quench.", "known_error": "Against 31 measured amorphous metals it was 3% high on average, and its root-mean-square error in a change was 9%.", "g_per_cm3": 7.09}}